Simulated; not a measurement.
{"material": "amorphous Sn₇₉Ga₂₁ oxide", "nominal_atomic_percent": {"Ga": 7.25, "O": 65.46, "Sn": 27.29}, "how_its_cells_were_made": "The learned potential PET-MAD-S 1.6 cooled 6 melts of about 100 atoms (starting temperature 3200 to 3500 K) at 71 to 78 K/ps, with its pressure corrected to DFT's, to 45% of their starting temperature, and then to 300 K in a few ps. VASP, in r²SCAN+rVV10 without spin, then relaxed each glass's atoms and volume at 0 K. Springs kept the hot anions from pairing. So fast a quench leaves more disorder than a real glass has, and the composition may really crystallise or unmix.", "cell": "Number 1 of 6. One cell's values scatter about the glass's.", "atoms_in_the_cell": {"Ga": 8, "O": 66, "Sn": 27}, "structure": {"method": "A learned potential's quench, last relaxed in r²SCAN+rVV10 by our DFT code.", "cubic_cell_side_angstrom": 10.703, "positions_angstrom": {"Ga": [[10.45, 0.75, 4.05], [9.68, 8.69, 2.52], [8.83, 3.27, 3.52], [3.51, 3.14, 1.3], [10.42, 6.98, 10.12], [4.29, 7.59, 5.39], [7.9, 2.55, 9.32], [8.92, 6.02, 1.69]], "O": [[5.06, 2.47, 0.43], [4.86, 4.52, 1.93], [6.44, 1.79, 8.47], [9.23, 5.59, 10.18], [10.66, 2.68, 4.7], [1.01, 7.04, 8.73], [1.55, 0.33, 3.21], [2.6, 1.76, 0.26], [8.85, 7.74, 0.95], [6.98, 4.09, 9.93], [2.99, 2.11, 5.77], [9.1, 7.85, 5.91], [3.04, 7.22, 3.99], [7.93, 10.19, 10.52], [7.88, 2.11, 0.54], [9.29, 4.2, 1.96], [8.88, 1.45, 3.32], [7.08, 5.68, 1.59], [3.55, 6.97, 1.37], [1.84, 9.91, 5.61], [2.48, 0.07, 8.35], [4.04, 9.58, 2.55], [7.7, 9.42, 2.66], [0.55, 3.57, 9.78], [6.08, 0.72, 2.8], [4.2, 9.46, 5.04], [0.59, 2.35, 2.06], [2.26, 4.5, 1.46], [0.97, 2.52, 7.33], [10.61, 5.01, 6.56], [0.87, 5.08, 3.69], [1.08, 8.22, 2.51], [6.05, 6.71, 9.62], [2.65, 4.69, 5.67], [3.16, 7.27, 6.85], [10.62, 8.81, 10.21], [0.8, 7.36, 5.61], [5.36, 3.81, 5.29], [5.5, 4.74, 7.61], [8.51, 4.6, 4.8], [2.21, 9.73, 0.35], [8.43, 3.82, 7.86], [8.24, 7.74, 8.86], [6.93, 9.66, 5.45], [0.34, 0.68, 10.04], [10.2, 9.57, 4.06], [3.44, 2.64, 3.18], [3.59, 2.42, 8.51], [5.23, 10.22, 10.5], [9.96, 10.41, 1.63], [7.63, 6.06, 6.92], [5.53, 7.66, 6.9], [0.12, 9.55, 7.87], [5.71, 7.42, 3.98], [0.33, 6.1, 1.04], [5.83, 8.14, 1.23], [7.94, 9.97, 7.75], [10.0, 0.53, 5.9], [7.81, 2.22, 5.97], [9.37, 6.91, 3.28], [6.93, 3.23, 3.05], [3.53, 8.09, 9.47], [4.98, 10.63, 7.68], [9.17, 1.47, 8.52], [5.28, 1.09, 5.44], [3.02, 5.11, 8.27]], "Sn": [[4.46, 6.62, 8.34], [1.1, 0.56, 1.23], [1.59, 2.0, 9.11], [7.24, 8.31, 10.56], [6.75, 0.59, 6.76], [0.36, 3.99, 0.95], [10.61, 9.23, 5.96], [5.34, 2.31, 3.89], [4.81, 1.13, 9.5], [1.84, 3.34, 4.38], [6.59, 3.7, 1.12], [1.88, 6.37, 2.43], [7.75, 5.62, 8.89], [9.82, 2.38, 6.76], [1.57, 6.01, 7.04], [8.02, 0.49, 1.75], [9.48, 10.28, 9.2], [3.88, 3.69, 6.94], [9.96, 6.12, 5.01], [7.44, 8.18, 6.87], [3.43, 0.21, 6.43], [3.99, 8.9, 0.64], [2.38, 9.22, 3.73], [7.1, 4.21, 6.27], [5.32, 6.44, 2.25], [1.69, 9.03, 9.14], [5.91, 9.56, 3.67]]}}, "density": {"method": "The volume that VASP's r²SCAN+rVV10 gave after the learned potential's quench.", "known_error": "It was 4% from the measured density (root mean square) in 45 oxide glasses and dense films.", "g_per_cm3": 6.53}, "thermal_conductivity": {"method": "Calculated by the harmonic theory of Allen and Feldman, in r²SCAN+rVV10 without spin, by our plane-wave PAW DFT code. That relaxed the cell's atoms again at its volume, to 0.003 eV/Å, and found its force constants by perturbation theory, at 500 eV and Γ. They were interpolated to 4×4×4 wavevectors, with the long-ranged forces of the Born charges. A mode's diffusivity sums its couplings to the others by the heat flux, and we gave that sum's delta function a Gaussian's standard deviation of 1.1 meV, which is four spacings of the lower half of the modes. The modes have Bose–Einstein statistics, and the structure is frozen at every temperature. Anharmonicity, the long free paths of sound waves, any electrons' heat and a film's interfaces are left out.", "known_error": "It usually reads low, and it failed its check on films. For about 55 bulk oxide glasses at room temperature, it gave a median 0.8 of the measured value, and 0.65 to 1.1 for eight in ten. About a quarter of those were measured as diffusivities, which we multiplied by our own heat capacities. For 19 oxide and nitride films the median was 0.8 too, but that range was 0.5 to 1.6, and it predicted the changes between one laboratory's films no better than assuming none. In–Zn and In–Ga–Zn oxides read 0.45 to 0.75, and no oxide of Hf or Zr could be checked. Other temperatures are nearly unchecked, and the cold values can be much lower still, as Si₃N₄'s was at 100 K.", "at_300_k_w_per_m_k": 0.899, "along_x_y_and_z_at_300_k_w_per_m_k": [0.879, 0.933, 0.884], "by_temperature_w_per_m_k": {"100 K": 0.468, "150 K": 0.636, "200 K": 0.755, "250 K": 0.839, "300 K": 0.899, "400 K": 0.972, "500 K": 1.01, "600 K": 1.04}}, "dielectric_response": {"method": "Perturbation theory in r²SCAN+rVV10 by our DFT code, on a shifted 2×2×2 mesh, with the ions' part from the harmonic modes at Γ. One soft mode can dominate that part in a cell.", "known_error": "These weren't themselves checked against measurements. In 356 oxide cells both constants were a median 2% above those of a method in VASP, whose static constant erred by about 25% against measured oxides. That one was 1.6 to 1.8 times too high for five of nine films with much La or Zr, and only 0.4 to 0.6 of the four highest measured constants, those of Nb₂O₅, SrTa₂O₆, LaLuO₃ and a bismuth borate.", "electronic_dielectric_constant": 4.37, "static_dielectric_constant": 15.3, "mean_born_charges_e": {"Ga": 3.22, "O": -2.09, "Sn": 4.16}}, "run_times": ["r²SCAN+rVV10 relaxation, perturbation theory with a field and Allen–Feldman sums in our DFT code (101 atoms): 660 s on 16 vCPUs (AMD EPYC)."]}